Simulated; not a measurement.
{"formula": "Sc8ZrN6", "space_group": "R-3", "property": "Bader charges", "method": {"name": "r²SCAN, with Bader's analysis of the density", "program": "our DFT code", "known_error": "In our tests on over 100 crystals, our DFT code's and VASP's mean charges of an element differed by 0.01 e in the median, and by about 0.3 e at most, in perchlorates, where our DFT code's match a calculation with all the electrons."}, "notes": ["Sites are numbered by element in the order of the structure's list, and are given only where an element's atoms differ by 0.05 e or more.", "A Bader charge is not an oxidation state: in a salt it's usually smaller, and in an alloy it also counts how the atoms share the space.", "Our own script averages the atoms' charges, and gives any maximum of the density on a bond between two like atoms of a non-metal or metalloid to those atoms.", "Electrons between the atoms, as in an electride, count as an atom's unless the density has a maximum there."], "structure": {"cell": {"a": 5.575, "c": 23.778}, "sites": [["Sc", "6c", 0, 0, 0.3334], ["Sc", "18f", 0.0003, 0.3359, 0.8953], ["Zr", "3a", 0, 0, 0], ["N", "18f", 0.0001, 0.3338, 0.0566]], "relaxed_in": "r²SCAN", "starting_structure": "a calculated one from the Alexandria database"}, "values": {"mean_charges_e": {"Sc": 1.5, "Zr": 1.97, "N": -2.0}, "charges_of_unlike_sites_e": {"Sc1": 1.74, "Sc2": 1.42}, "mean_basin_volumes_Å3": {"Sc": 12.1, "Zr": 11.8, "N": 14.4}, "electrons_outside_the_atoms_per_formula_unit": 1.99}, "ground_state": {"method": "r²SCAN", "program": "our DFT code", "energy_above_hull_meV_per_atom": 30, "magnetic_order": "none"}, "notes_on_the_results": {"notes": ["The density has maxima away from the nuclei, whose 1.99 electrons per formula unit belong to no atom.", "The basins leave out 9% of the cell, where the density is under 0.001 electrons per bohr³ or belongs to no atom."]}, "run_times": {"this_property": ["Our DFT code, r²SCAN single point with Bader charges (15 atoms, 500 k-points): 9 s on 16 vCPUs (AMD EPYC)."]}}